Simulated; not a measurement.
{"formula": "GeS2", "space_group": "P2_1/c", "property": "the gap in a hybrid that is tuned to an exact condition in this crystal", "method": {"name": "an optimally tuned hybrid, starting from the crystal as relaxed in r²SCAN+rVV10", "program": "Our DFT code; Quantum ESPRESSO 7.5 and the patched development version 8.0dev_s227 for the tuning; Wannier90 4.0.3", "run_in": "an optimally tuned hybrid with spin–orbit coupling", "in_general": "It is a PBE-based variant of Wing et al.'s hybrid (arXiv:2012.03278). Exact exchange has a share 1/ε∞ at long range. At short range it is tuned until removing an electron from a valence Wannier function costs its level's depth. Elements beyond Ni bring spin–orbit coupling. On 16 simple solids' measured cells, ours missed measured gaps by 0.13 eV on average, 0.4 at worst, allowing for omitted zero-point motion. Quantum ESPRESSO gives the energies, Wannier90 the function, pydefect the images' term and our DFT code the bands. Our own scripts find the share and the function's level and spread, and take spin–orbit coupling and off-mesh edges from a simpler hybrid.", "caveats": ["With r²SCAN's permittivity in place of a hybrid's, this version's gaps lay 0.1 eV under the published method's on average in 16 solids, and 0.3 eV under at most."]}, "notes": ["The crystal as relaxed in r²SCAN+rVV10 was calculated, with no atom moved, in a hybrid based on PBE whose share of exact exchange changes smoothly with the distance between electrons, from one value to another, and is half-way at 1.3 Å. That distance, set by a range parameter of 0.2 per bohr, is held fixed. Quantum ESPRESSO and Wannier90 tuned the share, and our DFT code gave the bands."], "structure": {"cell": {"a": 6.719, "b": 16.122, "c": 11.445, "beta": 90.79}, "sites": [["Ge", "4e", 0.1576, 0.1527, 0.279], ["Ge", "4e", 0.1734, 0.6925, 0.7761], ["Ge", "4e", 0.329, 0.1516, 0.7208], ["Ge", "4e", 0.3399, 0.5026, 0.7045], ["S", "4e", 0.0731, 0.1691, 0.5998], ["S", "4e", 0.1686, 0.6772, 0.2133], ["S", "4e", 0.1763, 0.6091, 0.622], ["S", "4e", 0.2213, 0.0364, 0.3779], ["S", "4e", 0.2727, 0.1129, 0.1053], ["S", "4e", 0.3293, 0.2442, 0.8633], ["S", "4e", 0.3332, 0.0257, 0.8006], ["S", "4e", 0.4202, 0.6677, 0.9019]], "relaxed_in": "r²SCAN+rVV10", "starting_structure": "a measured one from the Crystallography Open Database"}, "values": {"band_gap_by_the_optimally_tuned_hybrid_in_eV": 4.27, "excess_of_the_least_direct_gap_over_the_band_gap_by_the_optimally_tuned_hybrid_in_eV": 0, "tuned_share_of_exact_exchange_at_short_range_in_%": 32.3, "spread_of_the_Wannier_function_that_it's_tuned_on_in_Å²": 1.91}, "notes_on_the_results": {"notes": ["At long range the share is 21.7%, the inverse of the electronic permittivity, which by perturbation theory in r²SCAN is 4.61, the mean of the principal values 3.84, 4.82 and 5.19.", "The share at short range was tuned on a Wannier function of the topmost isolated valence bands (5 per formula unit). Of the functions nearest to S, which make up 92% of the levels near the valence top, it had the highest mean level in a first trial. Its centre is at S, and its spread is 1.91 Å².", "In exact theory, taking an electron out of the highest filled level costs just that level's depth. A solid's bands are too spread out to show whether a hybrid obeys this, so it is asked of the function. In a cell of 96 atoms, with 0.33 eV added for the hole's periodic images, taking the electron out cost 0.07 eV more than the depth at a share of 29%, and 0.01 eV less than the depth at a share of 33%. A straight line through those gives the tuned share, 32.3%. An error of a tenth in the images' term would move that by 1.5 points.", "Band gap in the tuned hybrid, with spin–orbit coupling: 4.27 eV, direct, at Γ. Without the coupling the band gap is the same."]}, "run_times": {"this_calculation": ["Our DFT code, r²SCAN DFPT permittivity and Born charges with their ground state (48 atoms, 16 k-points, further k-points of its own for the field's response): 3.8 min on 16 vCPUs (AMD EPYC).", "pydefect, image-charge correction: 2 s on 4 vCPUs (AMD EPYC).", "Our DFT code, PBE-based global hybrid single point with band energies (48 atoms, 4 k-points, bands at 8 k-points): 9.8 min on 32 vCPUs (AMD EPYC).", "Our DFT code, range-separated hybrid single point (48 atoms, 4 k-points): 2.1 min on 32 vCPUs (AMD EPYC).", "Our DFT code, r²SCAN+SOC single point with band energies (48 atoms, 6 k-points, with a search for the band edges over many further k-points): 59 s on 16 vCPUs (AMD EPYC).", "Our DFT code, PBE-based global hybrid+SOC single point with band energies (48 atoms, 4 k-points, bands at 1 k-point): 48 min on 32 vCPUs (AMD EPYC)."]}}